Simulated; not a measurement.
{"formula": "ZrRhGa", "space_group": "P-62m", "property": "phonon-limited electrical resistivity", "method": {"name": "An attempt at harmonic phonons and their coupling to the electrons by linear response in r²SCAN, without spin–orbit coupling", "program": "dft", "known_error": "In our tests, several metals that have been made had an imaginary phonon in PBEsol, and of the 48 that didn't, three had one in r²SCAN."}, "structure": {"cell": {"a": 7.169, "c": 3.423}, "sites": [["Zr", "3f", 0.3995, 0, 0], ["Rh", "1a", 0, 0, 0], ["Rh", "2d", "1/3", "2/3", 0.5], ["Ga", "3g", 0.7331, 0, 0.5]], "relaxed_in": "r²SCAN", "starting_structure": "a calculated one from the Materials Project"}, "values": {"resistivity_300K_microohm_cm": null}, "ground_state": {"method": "r²SCAN", "program": "dft", "energy_above_hull_meV_per_atom": 0, "magnetic_order": "none"}, "notes_on_the_results": {"notes": ["No value is given. In r²SCAN it has an imaginary harmonic phonon, of 7.5i meV at q = (0.5, 0, 0.5) in the reciprocal axes of the cell that is given. The crystal may distort, or be held by its atoms' own motion, or the functional may be wrong. In that phonon, Rh has 65% of the atoms' mean square displacement and Ga 33%. That displacement is 65% along c and 35% in the plane of a and b. Of the mean square motion between Rh and its nearest neighbours (Ga and Zr), 11% is along the bonds and the rest across them. For the linear response, the crystal was first relaxed again in r²SCAN, where its volume is 0.2% smaller and its cell's proportions change by 3%."]}, "run_times": {"this_property": ["r²SCAN single point, 2 runs (9 atoms): 7 s (112 k-points) and 21 s (735 k-points) on 4 vCPUs (AMD EPYC).", "r²SCAN relaxation (9 atoms, 297 k-points, 5 steps): 21 s on 4 vCPUs (AMD EPYC).", "r²SCAN DFPT electron–phonon coupling with its ground state, Boltzmann resistivity and Eliashberg equations, stopped early after an imaginary phonon (9 atoms, 128 k-points, 16-point q-mesh): 3.5 min on 60 vCPUs (Intel Xeon).", "Together these used 3.5 vCPU-hours."]}}